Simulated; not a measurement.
{"material": "amorphous SiO₂/largely crystalline HfO₂ with an oxide layer of 75% Sn and 25% Ga", "family": "dipole layers between amorphous silica and largely crystalline hafnia", "design": {"dopant": "Sn", "codopant": "Ga", "share": 25}, "added_cations_1e14_per_cm2": {"Ga": 1.81, "Sn": 5.44}, "method": "Learned potentials made this structure. NEP89 quenched the two films, and PET-MAD relaxed them, and then, with every mass set to 25 u, melted the middle of the stack at 5000 K, held it at 3200 K for 4.5 ps, cooled it to 1400 K in 9 ps and then to 100 K, and relaxed it. r²SCAN at 500 eV (PAW, Γ point, dipole correction) then relaxed it for up to 12 steps, towards 0.12 eV/Å. Atoms tagged 0 stayed where the potentials put them, and those tagged 2 moved as one body. The undoped stacks' and crystalline oxides' values were calculated beforehand in the DFT code, with the same PAW files. A threshold shift is the vacuum step of a blank, which is the same stack with a layer of HfO₂, less this stack's.", "check_against_measurements": "This method missed its check: for six elements, differences between mean shifts were 0.32 V off, where 0.25 was allowed and predicting no change gives 0.44. That supports a large change's direction, and not its size. The other quantities are unchecked. No measured shift was compared for Ga. No measured shift was compared for Sn.", "limits": "There is no silicon channel, gate metal or fixed charge, and the layer was put at the interface by hand. The potentials have no explicit long-range electrostatics. PET-MAD's energies favour large dipoles more than r²SCAN's do, so it probably exaggerates differences between layers. The slab's free faces can set its gap. The melt's height is fixed by an assumed volume for each oxide, which the added thickness mostly repeats.", "note": "This is one small glass. Its step scatters from glass to glass by 0.6 to 1.2 V, depending on the layer, so only the mean of many is a prediction. A state's shares are as the DFT code divides it among the atoms, and another division would give other shares.", "zero_of_the_shifts": "The blank only adds HfO₂ to HfO₂, which should shift nothing, yet its vacuum step lies 0.26 ± 0.05 V from that of the stack with no layer, for an unknown cause. So the zero of these shifts is unsure by about that much, and those from the blank were mostly more negative than the measured ones.", "threshold_shift_of_all_cells_V": {"mean": 0.114, "standard_error": 0.069, "cells": 120, "mean_from_the_stack_with_no_layer": 0.375}, "r2SCAN": {"vacuum_step_hafnia_less_silica_eV": -2.088, "slab_gap_eV": 3.344, "highest_filled_state_shares": {"O": 0.95, "Si": 0.0, "Hf": 0.04, "Ga": 0.0, "Sn": 0.01}, "lowest_empty_state_shares": {"O": 0.6, "Si": 0.0, "Hf": 0.09, "Ga": 0.04, "Sn": 0.27}, "threshold_shift_V": 1.034, "largest_force_left_eV_per_angstrom": 0.086, "dopants": {"Ga": {"effective_coordination_number": 3.85, "oxygen_bond_angstrom": 1.849, "share_of_its_oxygens_on_Si": 0.12, "share_of_its_oxygens_on_Hf": 0.75}, "Sn": {"effective_coordination_number": 4.93, "oxygen_bond_angstrom": 2.017, "share_of_its_oxygens_on_Si": 0.12, "share_of_its_oxygens_on_Hf": 0.8}}, "Si_O_Si_bridges": 45, "oxygens_on_one_Si": 6, "O_O_bonds": 0}, "structure_from_the_learned_potentials": {"cell_angstrom": [10.5, 10.5, 29.0], "elements": "O Si O O O Si Si Si Si O O Si O O Si O O Si O O O Si O O O O O Si Si Si O O O O O Si O Si O Si O O O Si Si O O O Si Si O O Si O Si O O O O O O Si O O Si O O O O O O Si Hf O O Hf O Hf O Hf O O Hf O Hf O O O O O Hf Hf Hf O O Hf O O O Hf O Hf O Hf O O O O Hf Hf Hf Hf O Hf O O O Hf O O O O O Hf O Hf O O O O Hf O O O O Hf O O O O O Hf O O Ga O O O Sn Sn O O Sn O O O Sn Sn O Ga O O Sn O O O O", "tags": "00010110100001111010110111100011010001011100000110011110100001100101011122221121112222111111222122112222111122111222211221212211111221112122221111111111111111111111111", "positions_angstrom": [[9.705, 2.914, 5.155], [5.353, 4.503, 6.566], [2.316, 9.972, 5.68], [6.262, 3.65, 10.449], [0.91, 6.389, 7.496], [9.183, 6.244, 11.705], [6.269, 9.246, 10.861], [0.956, 6.766, 5.896], [1.487, 7.161, 11.484], [6.154, 0.969, 7.761], [7.594, 1.298, 5.593], [10.492, 2.656, 8.305], [0.578, 3.699, 7.21], [7.537, 8.666, 10.038], [4.949, 2.817, 10.896], [1.546, 7.292, 9.866], [3.921, 10.388, 12.192], [9.18, 1.547, 5.932], [5.272, 9.774, 9.703], [6.654, 5.392, 6.186], [1.235, 3.33, 11.416], [2.455, 9.957, 11.712], [1.204, 1.643, 8.683], [0.34, 1.719, 15.955], [7.856, 6.567, 12.546], [5.216, 2.15, 12.343], [9.544, 4.698, 11.919], [7.882, 5.614, 7.192], [3.874, 9.891, 6.216], [2.011, 6.292, 8.681], [10.466, 7.171, 12.017], [6.342, 6.278, 9.782], [5.508, 2.968, 6.049], [2.185, 5.754, 11.882], [10.183, 0.298, 5.582], [0.75, 9.684, 6.145], [4.953, 0.424, 5.514], [7.679, 7.181, 9.446], [9.308, 1.839, 7.53], [2.319, 4.432, 10.954], [2.242, 10.169, 10.103], [3.787, 3.873, 11.138], [0.666, 5.363, 5.073], [6.073, 1.426, 6.196], [3.725, 6.947, 6.379], [9.153, 5.271, 6.347], [5.13, 4.514, 8.187], [2.128, 4.835, 9.38], [10.112, 3.367, 11.236], [10.303, 4.247, 5.888], [4.221, 5.457, 5.921], [9.876, 3.326, 9.631], [0.998, 0.074, 9.125], [5.542, 0.223, 14.208], [6.323, 4.733, 9.271], [3.804, 10.355, 7.78], [10.14, 10.414, 9.998], [2.442, 7.147, 5.443], [4.506, 8.368, 6.141], [0.769, 9.697, 7.778], [0.193, 8.203, 5.679], [6.501, 7.243, 13.181], [5.818, 8.132, 11.967], [7.91, 7.113, 7.842], [4.909, 0.551, 8.73], [1.36, 0.319, 12.524], [7.689, 4.542, 8.413], [4.526, 1.78, 9.711], [3.37, 6.848, 7.975], [2.298, 8.393, 12.098], [8.944, 6.467, 10.122], [5.292, 0.571, 12.653], [0.894, 6.552, 23.488], [0.886, 2.55, 21.92], [0.894, 5.076, 22.104], [4.392, 1.298, 23.501], [10.447, 7.685, 14.628], [8.889, 8.886, 14.684], [2.644, 5.402, 23.92], [2.444, 10.152, 18.782], [4.291, 0.618, 18.549], [8.179, 1.202, 18.357], [6.141, 3.962, 22.394], [6.144, 0.15, 23.927], [0.89, 1.295, 23.5], [7.89, 10.329, 22.106], [3.592, 4.435, 15.945], [2.38, 6.438, 16.495], [2.699, 8.659, 20.241], [1.204, 8.529, 18.237], [4.532, 7.657, 19.658], [4.29, 2.288, 19.734], [7.892, 6.551, 23.491], [4.388, 7.799, 21.913], [0.892, 10.33, 22.099], [4.397, 6.371, 15.463], [2.641, 2.592, 23.875], [7.887, 2.552, 21.915], [4.04, 5.785, 18.841], [4.271, 9.984, 16.048], [6.144, 7.841, 23.868], [7.891, 1.3, 23.499], [4.393, 10.326, 22.112], [2.642, 3.96, 22.399], [6.063, 3.842, 20.257], [6.558, 2.833, 15.174], [4.03, 8.301, 15.195], [9.354, 6.488, 19.786], [6.142, 9.213, 22.396], [9.641, 9.216, 22.385], [7.735, 2.651, 19.766], [1.123, 2.511, 19.723], [6.209, 1.322, 20.034], [4.392, 6.546, 23.496], [2.636, 7.844, 23.866], [9.634, 2.596, 23.877], [7.888, 7.801, 21.906], [0.677, 7.605, 19.875], [9.666, 8.975, 20.302], [9.643, 5.407, 23.918], [4.391, 5.075, 22.105], [9.843, 6.243, 17.001], [9.642, 7.847, 23.856], [0.643, 7.542, 16.434], [4.388, 2.548, 21.915], [2.64, 9.212, 22.391], [8.971, 9.589, 12.884], [0.632, 3.702, 17.998], [9.687, 3.437, 20.186], [6.063, 9.039, 20.266], [6.3, 10.394, 18.591], [9.643, 0.152, 23.916], [6.142, 5.4, 23.919], [0.626, 0.8, 18.642], [2.711, 3.693, 20.257], [7.934, 7.946, 19.785], [2.637, 0.15, 23.919], [2.396, 10.296, 16.747], [7.891, 5.079, 22.103], [0.894, 7.801, 21.902], [6.139, 2.593, 23.87], [9.64, 3.964, 22.4], [6.362, 6.627, 19.592], [2.773, 2.697, 17.95], [6.917, 1.072, 15.166], [5.83, 5.925, 16.69], [7.65, 8.987, 18.188], [2.569, 1.112, 20.234], [2.471, 4.848, 17.824], [9.756, 5.01, 18.518], [9.892, 9.211, 16.538], [4.485, 8.778, 18.013], [4.857, 2.957, 16.067], [8.528, 0.379, 15.348], [7.892, 4.225, 18.392], [6.562, 0.07, 11.761], [9.689, 0.588, 17.106], [5.994, 5.043, 18.455], [7.084, 8.098, 14.445], [2.033, 1.672, 16.464], [3.621, 1.534, 15.478], [6.016, 0.351, 16.651], [10.003, 0.326, 11.9], [1.256, 5.867, 19.126], [5.388, 6.212, 13.75], [9.389, 2.153, 11.997], [5.323, 3.169, 17.998]]}, "structure_after_r2SCAN": {"cell_angstrom": [10.5, 10.5, 29.0], "elements": "O Si O O O Si Si Si Si O O Si O O Si O O Si O O O Si O O O O O Si Si Si O O O O O Si O Si O Si O O O Si Si O O O Si Si O O Si O Si O O O O O O Si O O Si O O O O O O Si Hf O O Hf O Hf O Hf O O Hf O Hf O O O O O Hf Hf Hf O O Hf O O O Hf O Hf O Hf O O O O Hf Hf Hf Hf O Hf O O O Hf O O O O O Hf O Hf O O O O Hf O O O O Hf O O O O O Hf O O Ga O O O Sn Sn O O Sn O O O Sn Sn O Ga O O Sn O O O O", "tags": "00010110100001111010110111100011010001011100000110011110100001100101011122221121112222111111222122112222111122111222211221212211111221112122221111111111111111111111111", "positions_angstrom": [[9.705, 2.914, 5.155], [5.353, 4.503, 6.566], [2.316, 9.972, 5.68], [6.274, 3.656, 10.434], [0.91, 6.389, 7.496], [9.211, 6.304, 11.738], [6.302, 9.296, 10.868], [0.956, 6.766, 5.896], [1.514, 7.197, 11.479], [6.154, 0.969, 7.761], [7.594, 1.298, 5.593], [10.492, 2.656, 8.305], [0.578, 3.699, 7.21], [7.544, 8.699, 10.021], [4.952, 2.84, 10.872], [1.545, 7.306, 9.86], [3.969, 10.42, 12.243], [9.18, 1.547, 5.932], [5.274, 9.792, 9.723], [6.654, 5.392, 6.186], [1.25, 3.361, 11.423], [2.514, 9.984, 11.715], [1.204, 1.643, 8.683], [0.45, 2.107, 16.056], [7.913, 6.63, 12.625], [5.224, 2.212, 12.333], [9.572, 4.752, 11.919], [7.882, 5.614, 7.192], [3.874, 9.891, 6.216], [2.011, 6.292, 8.681], [10.501, 7.232, 12.048], [6.355, 6.289, 9.79], [5.508, 2.968, 6.049], [2.196, 5.784, 11.878], [10.183, 0.298, 5.582], [0.75, 9.684, 6.145], [4.953, 0.424, 5.514], [7.684, 7.204, 9.446], [9.308, 1.839, 7.53], [2.331, 4.46, 10.955], [2.277, 10.2, 10.109], [3.802, 3.908, 11.124], [0.666, 5.363, 5.073], [6.073, 1.426, 6.196], [3.725, 6.947, 6.379], [9.153, 5.271, 6.347], [5.13, 4.514, 8.187], [2.12, 4.842, 9.383], [10.13, 3.417, 11.236], [10.303, 4.247, 5.888], [4.221, 5.457, 5.921], [9.888, 3.342, 9.632], [1.023, 0.072, 9.12], [5.627, 0.424, 14.244], [6.324, 4.746, 9.265], [3.804, 10.355, 7.78], [10.169, 10.406, 10.007], [2.442, 7.147, 5.443], [4.506, 8.368, 6.141], [0.769, 9.697, 7.778], [0.193, 8.203, 5.679], [6.601, 7.379, 13.255], [5.901, 8.204, 12.012], [7.91, 7.113, 7.842], [4.909, 0.551, 8.73], [1.416, 0.335, 12.541], [7.689, 4.542, 8.413], [4.519, 1.786, 9.709], [3.37, 6.848, 7.975], [2.362, 8.415, 12.082], [8.946, 6.522, 10.159], [5.338, 0.644, 12.663], [1.017, 6.893, 23.598], [1.009, 2.891, 22.03], [1.017, 5.416, 22.214], [4.515, 1.639, 23.61], [10.53, 7.991, 14.712], [8.959, 9.16, 14.765], [2.767, 5.742, 24.03], [2.546, 10.514, 18.874], [4.4, 0.976, 18.632], [8.301, 1.586, 18.42], [6.265, 4.302, 22.504], [6.267, 0.491, 24.037], [1.014, 1.636, 23.61], [8.013, 10.67, 22.216], [3.699, 4.771, 16.065], [2.484, 6.776, 16.622], [2.814, 9.026, 20.346], [1.321, 8.879, 18.341], [4.649, 8.028, 19.763], [4.404, 2.629, 19.833], [8.016, 6.892, 23.601], [4.512, 8.14, 22.023], [1.015, 10.671, 22.209], [4.495, 6.696, 15.587], [2.764, 2.933, 23.984], [8.01, 2.892, 22.024], [4.155, 6.144, 18.954], [4.366, 10.333, 16.128], [6.268, 8.182, 23.978], [8.015, 1.641, 23.608], [4.516, 10.667, 22.221], [2.765, 4.301, 22.508], [6.178, 4.19, 20.355], [6.655, 3.126, 15.185], [4.124, 8.624, 15.326], [9.461, 6.851, 19.904], [6.265, 9.554, 22.506], [9.764, 9.557, 22.494], [7.855, 3.0, 19.86], [1.235, 2.863, 19.817], [6.331, 1.678, 20.115], [4.516, 6.887, 23.605], [2.759, 8.185, 23.975], [9.758, 2.937, 23.986], [8.011, 8.142, 22.016], [0.796, 7.969, 19.979], [9.781, 9.33, 20.413], [9.766, 5.747, 24.028], [4.515, 5.416, 22.215], [9.96, 6.665, 17.164], [9.766, 8.188, 23.965], [0.763, 7.912, 16.512], [4.512, 2.888, 22.025], [2.764, 9.553, 22.5], [8.99, 9.76, 12.936], [0.731, 4.082, 18.089], [9.808, 3.789, 20.292], [6.181, 9.401, 20.365], [6.412, 10.758, 18.664], [9.767, 0.493, 24.026], [6.266, 5.741, 24.029], [0.728, 1.169, 18.72], [2.833, 4.045, 20.358], [8.046, 8.312, 19.89], [2.761, 0.49, 24.029], [2.497, 10.665, 16.84], [8.015, 5.42, 22.213], [1.018, 8.142, 22.012], [6.262, 2.933, 23.979], [9.764, 4.304, 22.509], [6.478, 6.99, 19.688], [2.855, 3.052, 18.082], [6.985, 1.355, 15.166], [5.945, 6.247, 16.799], [7.771, 9.356, 18.288], [2.682, 1.466, 20.33], [2.576, 5.208, 17.958], [9.868, 5.381, 18.636], [10.03, 9.584, 16.597], [4.6, 9.132, 18.118], [5.003, 3.321, 16.139], [8.607, 0.681, 15.394], [8.01, 4.597, 18.513], [6.591, 0.136, 11.751], [9.788, 0.954, 17.154], [6.106, 5.395, 18.573], [7.198, 8.277, 14.485], [2.149, 2.046, 16.563], [3.745, 1.903, 15.586], [6.12, 0.691, 16.712], [10.076, 0.389, 11.884], [1.372, 6.211, 19.282], [5.455, 6.414, 13.884], [9.428, 2.199, 12.014], [5.444, 3.522, 18.079]]}, "run_times": ["melt and quench of 2 cells with the learned potential PET-MAD, 64 runs (167 atoms): 2,105 to 6,058 s each on 4 vCPUs (AMD EPYC, Intel Xeon).", "r²SCAN relaxation, 128 runs (167 atoms): 113 to 1,350 s each on 16 vCPUs (AMD EPYC, Intel Xeon).", "HSE06 single point, 4 runs (167 atoms): 551 to 1,048 s each on 16 vCPUs (Intel Xeon)."]}